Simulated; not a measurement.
{"formula": "RbH2AsO4", "space_group": "Fdd2", "property": "spin–orbit splittings at the band edges", "method": {"name": "r²SCAN with spin–orbit coupling", "program": "dft", "known_error": "In our tests on 11 semiconductors with no atom heavier than tellurium, r²SCAN's split-off energies were typically 5% under the measured ones (in Carrier and Wei, arXiv:cond-mat/0403409), while its gaps are usually too narrow, and its spin splittings have had only one test against measurement (Sakano et al., arXiv:1205.3005)."}, "notes": ["The bands, and so the gap, were made self-consistent with spin–orbit coupling, with no atom moved.", "The remaining notes are on the crystal's structure and ground state.", "The gap in r²SCAN is typically 20 to 30% too narrow, by our tests."], "values": {"r²SCAN_gap_without_the_coupling_eV": 4.83, "r²SCAN_gap_with_the_coupling_eV": 4.84, "valence_top_at": "Γ", "conduction_bottom_at": "Γ", "valence_spin_splitting_meV": 0, "valence_spin_splitting_coefficient_α_eV_Å": "under 0.05", "conduction_spin_splitting_meV": 0, "conduction_spin_splitting_coefficient_α_eV_Å": "under 0.05"}, "structure": {"cell": {"a": 11.002, "b": 11.185, "c": 7.453}, "sites": [["Rb", "8a", 0, 0, 0], ["H", "16b", 0.0665, 0.2154, 0.631], ["As", "8a", 0, 0, 0.5191], ["O", "16b", 0.0329, 0.3781, 0.1368], ["O", "16b", 0.1302, 0.2826, 0.6259]], "relaxed_in": "r²SCAN", "starting_structure": "a calculated one from the Open Quantum Materials Database"}, "ground_state": {"method": "r²SCAN", "program": "dft", "energy_above_hull_meV_per_atom": 0, "magnetic_order": "none"}, "notes_on_the_results": {"notes": ["Without the coupling, neither edge is a threefold level that lies clear of the other bands, so no split-off energy is given.", "Spins at the valence edge: the band's two branches lie within 1 meV of each other. Near Γ they have no splitting that is linear in k, or one with a coefficient under 0.05 eV Å. The fit gives about 0.012, which is too small to be resolved here.", "Spins at the conduction edge: the band's two branches lie within 1 meV of each other. Near Γ they have no splitting that is linear in k, or one with a coefficient under 0.05 eV Å."]}, "run_times": {"this_property": ["r²SCAN+SOC single point with band energies (16 atoms, 36 k-points, with a search for the band edges over many further k-points): 57 s on 16 vCPUs (Intel Xeon)."]}}